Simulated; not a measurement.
{"formula": "KSi2BO6", "space_group": "P2_12_12_1", "property": "effective masses", "method": {"name": "r²SCAN without spin–orbit coupling or phonons, as the bare bands' conductivity masses, averaged over each edge's carriers at 300 K", "program": "The DFT code and BoltzTraP2 26.3.1", "known_error": "We have no test on bands as narrow as its holes', whose masses depend strongly on the functional, and whose real carriers often hop as small polarons, while in our tests the electrons' masses of 12 semiconductors were 8% off HSE06's."}, "notes": ["A carrier's mass is the harmonic mean over directions.", "The distance to the next band is the least at one k-point, among the states within 0.1 eV of the edge.", "A density-of-states mass gives the effective density of states at 300 K, and can lie under the conductivity mass where a band isn't parabolic.", "Coordinates of k are in the reciprocal axes of the conventional cell.", "The remaining notes are on the crystal's structure and ground state.", "The gap in r²SCAN is typically 20 to 30% too narrow, by our tests."], "values": {"electron_mass_mₑ": 0.53, "electron_masses_by_direction_mₑ": {"along a": 0.53, "along b": 0.53, "along c": 0.54}, "electron_density_of_states_mass_mₑ": 0.52, "effective_density_of_conduction_states_at_300_K_per_cm3": 9.5e+18, "conduction_bottom_at": "Γ", "distance_to_the_next_conduction_band_eV": 1.15, "hole_mass_mₑ": 29, "hole_masses_by_direction_mₑ": {"along a": 17, "along c": 39, "along b": 48}, "hole_density_of_states_mass_mₑ": 22, "effective_density_of_valence_states_at_300_K_per_cm3": 2.5e+21, "valence_top_at": "near k = (0.37, 0, 0)", "distance_to_the_next_valence_band_eV": 0.0}, "structure": {"cell": {"a": 4.705, "b": 9.96, "c": 10.445}, "sites": [["K", "4a", 0.2004, 0.0332, 0.3112], ["Si", "4a", 0.2134, 0.3915, 0.4349], ["Si", "4a", 0.2339, 0.3016, 0.9244], ["B", "4a", 0.2101, 0.2315, 0.6572], ["O", "4a", 0.0136, 0.3043, 0.3408], ["O", "4a", 0.0245, 0.8046, 0.472], ["O", "4a", 0.0454, 0.12, 0.6035], ["O", "4a", 0.1117, 0.255, 0.7891], ["O", "4a", 0.1234, 0.5502, 0.4197], ["O", "4a", 0.1663, 0.357, 0.5851]], "relaxed_in": "r²SCAN", "starting_structure": "a measured one from the Crystallography Open Database"}, "ground_state": {"method": "r²SCAN", "program": "dft", "energy_above_hull_meV_per_atom": 0, "magnetic_order": "none"}, "run_times": {"this_property": ["r²SCAN single point with band energies, 5 runs (40 atoms, 24 k-points): from 23 s (bands at 28 k-points) to 98 s (bands at 320 k-points) on 16 vCPUs (AMD EPYC), summing to 5.5 min.", "BoltzTraP2, band interpolation and Boltzmann transport (40 atoms, 7 bands, 272 irreducible k-points): 4 s on 4 vCPUs (AMD EPYC).", "Together these used 88 vCPU-minutes."]}}